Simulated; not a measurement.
{"formula": "Zr2Ti3In3", "space_group": "Immm", "property": "orbital make-up of the electronic states", "method": {"name": "r²SCAN, with Löwdin's projections of the states", "program": "our DFT code", "known_error": "In our tests on 61 crystals, our DFT code and VASP agreed within 0.05 eV on a centre and 1 point on a share nine times in ten, but another choice of orbitals often changes a share by 10 to 60% of itself, and typically moves a centre by 0.1 eV, or by 0.3 for an early metal's d and 0.7 for a metal's p."}, "notes": ["Our DFT code projects the states on free atoms' orbitals, made orthogonal by Löwdin's method, and our own script averages over energy, so counts and shares are approximate.", "A shell's centre is the mean energy of the middle 80% of its filled states, over all its element's atoms, and its marks are the means around their 10% and 90% points. Its count includes its share of the bonds, so a formally empty shell has one too.", "Energies are from the Fermi level, and states are counted down to −17 eV. A shell may have gaps between its marks, so its centre is a mean and needn't be a level. Weight in a distant band can pull a mark far out, and the centre too.", "Densities of states are of both spins, and are converged to about 5%, except beside narrow peaks and in dips. Those at the Fermi level are averaged over about 0.1 eV, so beside a steep edge they take in its tail.", "The rest of the states lies in shells that aren't named, such as most elements' outer s, or in no orbital, as between the atoms. Most metals' empty p shells aren't projected on, so their neighbours' counts and shares take in part of that weight.", "These states are calculated without spin–orbit coupling, which would split In 5p.", "The remaining notes are on the crystal's structure and ground state.", "r²SCAN can give a metal moments that are too large, or that the real one lacks, and can choose the wrong order."], "values": {"filled_shells": {"Zr 4d": {"electrons_per_atom": 3.2, "centre_eV": -1.43, "lower_mark_eV": -3.6, "upper_mark_eV": -0.3}, "Ti 3d": {"electrons_per_atom": 2.8, "centre_eV": -1.44, "lower_mark_eV": -3.5, "upper_mark_eV": -0.4}, "In 5s": {"electrons_per_atom": 1.1, "centre_eV": -6.2, "lower_mark_eV": -8.4, "upper_mark_eV": -3.0}, "In 5p": {"electrons_per_atom": 2.5, "centre_eV": -2.76, "lower_mark_eV": -6.2, "upper_mark_eV": -0.9}}, "states_at_the_fermi_level_per_eV_per_atom": 0.58, "mean_states_per_eV_per_atom_in_ranges_from_the_fermi_level": {"−1.5 to 0 eV": 0.89, "−0.3 to 0 eV": 0.7, "0 to 0.3 eV": 0.62, "0 to 1.5 eV": 0.99}, "shares_at_the_fermi_level_percent": {"Ti 3d": 46, "Zr 4d": 38, "In 5p": 9, "In 5s": 1, "the rest": 5}, "states_at_the_fermi_level_per_eV_per_atom_of_its_element": {"Zr 4d": 0.88, "Ti 3d": 0.71, "In 5s": 0.013, "In 5p": 0.14}}, "structure": {"cell": {"a": 4.204, "b": 4.371, "c": 17.735}, "sites": [["Zr", "4i", 0, 0, 0.2437], ["Ti", "2a", 0, 0, 0], ["Ti", "4j", 0.5, 0, 0.1163], ["In", "2c", 0.5, 0.5, 0], ["In", "4j", 0.5, 0, 0.3761]], "relaxed_in": "r²SCAN", "starting_structure": "a calculated one from the Alexandria database"}, "ground_state": {"method": "r²SCAN", "program": "our DFT code", "energy_above_hull_meV_per_atom": 52, "magnetic_order": "antiferromagnetic"}, "notes_on_the_results": {"notes": ["Within 1.5 eV of the Fermi level the density of states, per eV and atom and averaged over about 0.1 eV, is highest (1.35) at +0.65 eV. Within 1.5 eV of the Fermi level it is lowest (0.58) at the Fermi level."]}, "run_times": {"this_property": ["Our DFT code, r²SCAN single point with density of states (16 atoms, 405 k-points, 2,048-point k-mesh for the density of states, spin-polarised): 2.6 min on 16 vCPUs (AMD EPYC)."]}}